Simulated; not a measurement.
{"formula": "CuMnInTe3", "space_group": "Cm", "property": "altermagnetism and spin splitting", "method": {"name": "r²SCAN+rVV10", "program": "dft", "known_error": "Its classing of a given order agreed with a second analysis for all 137 antiferromagnets in our tests, so it is as sure as the calculated order and structure."}, "notes": ["In the calculated order, spins are opposed in all of the Mn–Mn pairs at 4.40 Å and in none at 6.22 Å. The real crystal's pattern can be another.", "The values leave out spin–orbit coupling.", "The remaining notes are on the crystal's structure and ground state.", "Without a U, the gap in r²SCAN+rVV10 of a compound with moments on an open d shell can be several times too narrow.", "r²SCAN+rVV10 can choose the wrong magnetic order, or give one to a crystal that really has none."], "structure": {"cell": {"a": 14.604, "b": 4.397, "c": 6.221, "beta": 115.18}, "sites": [["Cu", "2a", 0, 0, 0], ["Mn", "2a", 0.3388, 0, 0.3271], ["In", "2a", 0.6647, 0, 0.6404], ["Te", "2a", 0.161, 0, 0.924], ["Te", "2a", 0.4959, 0, 0.2074], ["Te", "2a", 0.8464, 0, 0.5891]], "relaxed_in": "r²SCAN+rVV10", "starting_structure": "a calculated one from the Materials Project"}, "values": {"is_altermagnet": false, "largest_spin_moment_within_a_sphere_μB": 4.31}, "ground_state": {"method": "r²SCAN+rVV10", "program": "dft", "energy_above_hull_meV_per_atom": 24, "magnetic_order": "antiferromagnetic"}, "notes_on_the_results": {"notes": ["It isn't an altermagnet, since a translation takes one spin's atoms to the other's, which makes the two spins' bands the same at every k-point. None of the orders that were searched is one."]}}